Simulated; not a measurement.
{"formula": "Tl3TiF6", "space_group": "Immm", "property": "electric field gradients and quadrupole couplings", "method": {"name": "r²SCAN+U (U = 1.4 eV on Ti)", "program": "dft", "known_error": "In our tests on 74 crystals, none a known magnet or with a U, 83 quadrupole couplings lay typically 10% from the measured ones, but small ones can be far off, and in four salts with nearly degenerate d orbitals Fe's Mössbauer splittings were mostly 1.6 to 3 times too large."}, "notes": ["The gradients are for atoms at rest. Vzz is the tensor's principal value of largest size. A coupling is the size of eQVzz/h, for the isotope's tabulated quadrupole moment Q (Stone, IAEA, INDC(NDS)-0833, 2021). A site's number counts its element's sites in the structure's order.", "Spin–orbit coupling is left out, which can move the gradients at and beside Tl. In our tests it moved some heavy elements' by next to nothing, and Bi's in Bi₂Se₃ by over half.", "We haven't compared a gradient at Tl1 and Tl2 with measurement, so the known error doesn't cover it.", "The gradients are those of the magnetic state, whose order, uneven filling of the orbitals or slight distortion can give a site a gradient or an asymmetry that the structure's symmetry forbids. Where it makes a site's atoms differ, the largest is given. An NQR line leaves out the hyperfine field of that order, which would split it.", "The remaining notes are on the crystal's structure and ground state.", "In our tests on five chlorides and bromides, the gap in r²SCAN with a U was up to 1.5 eV too narrow. We have tested no fluoride, whose gap may be several eV too narrow.", "With spin–orbit coupling a gap in r²SCAN+U is usually too narrow, so it needn't be nearer the real one than the gap without.", "r²SCAN+U can choose the wrong magnetic order, or give one to a crystal that really has none.", "A U can give moments to a compound with one d electron that really has none, as it does the metal SrVO₃, and VO₂, whose ions really pair.", "With a U, an order of the d orbitals can distort a crystal far more than it really does."], "caution": "Some of these results are doubtful; see the notes after them.", "structure": {"cell": {"a": 5.97, "b": 7.056, "c": 9.308}, "sites": [["Tl", "2a", 0, 0, 0], ["Tl", "4j", 0.5, 0, 0.2869], ["Ti", "2c", 0.5, 0.5, 0], ["F", "4i", 0, 0, 0.2856], ["F", "8n", 0.2518, 0.3158, 0]], "relaxed_in": "r²SCAN+U (U = 1.4 eV on Ti)", "starting_structure": "a calculated one from the Materials Project"}, "values": {"sites": {"Tl1": {"Vzz_1e21_V_per_m2": 8.89, "asymmetry": 0.3}, "Tl2": {"Vzz_1e21_V_per_m2": 6.07, "asymmetry": 0.01}, "Ti": {"Vzz_1e21_V_per_m2": 7.94, "asymmetry": 0.13, "Vzz_axis": "along a", "isotope": "49Ti", "quadrupole_coupling_size_MHz": 47.4, "highest_NQR_line_MHz": 10.1}, "F1": {"Vzz_1e21_V_per_m2": -3.85, "asymmetry": 0.98}, "F2": {"Vzz_1e21_V_per_m2": 2.99, "asymmetry": 0.16}}}, "ground_state": {"method": "r²SCAN+U", "program": "dft", "energy_above_hull_meV_per_atom": 51, "magnetic_order": "ferromagnetic", "kind_of_order_is_decided_in_this_method": false}, "notes_on_the_results": {"notes": ["Where the asymmetry is near 1, Vzz's sign and axis say little.", "The remaining notes are on the crystal's structure and ground state.", "The crystal's relaxation began in space group Fm-3m with 10 atoms in the primitive cell, and didn't keep that symmetry.", "Another structure of this formula, one from the Materials Project in space group Immm too but with its atoms arranged differently, lies 6 meV per atom below the crystal.", "The magnetic order is undecided, since the lowest states are too close to rank with confidence.", "The electrons with a U may settle in several states, and this is the lowest that a search found in this cell."]}, "run_times": {"this_property": ["r²SCAN+U single point with electric field gradients (10 atoms, 240 k-points, spin-polarised): 36 s on 4 vCPUs (AMD EPYC)."]}}